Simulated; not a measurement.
{"material": "Pd5Bi2", "space_group": "C2/m (12)", "method": "Plane-wave PAW DFT in our DFT code, on a perfect, fully ordered crystal, which may really be disordered, or stable only at another pressure or temperature. The main method, r²SCAN, relaxed it at 0 K within its space group, and searched its primitive cell for a lower electronic or magnetic state. Its Fermi surface is in r²SCAN, PBEsol, LAK (the meta-GGA of Lebeda, Aschebrock and Kümmel), HSE06 and r²SCAN with spin–orbit coupling, all from that structure and any moments, with no further search. Spin–orbit coupling is left out unless it's named. The interpolated bands were cut into sheets at a row of energies, for a thermal mean at 295 K, and Chambers's formula was summed over the electrons' semiclassical orbits on them, without magnetic breakdown. Except in any section on phonons, the scattering isn't calculated. Every state is assumed to have either the same mean free path λ or the same relaxation time, whose size then cancels from the weak-field Hall coefficient. In r²SCAN, PBEsol, LAK, HSE06 and r²SCAN with spin–orbit coupling the sheets are the program's coarser ones, since the run with the usual ones failed. The Hall tensors for assumed scattering in r²SCAN, PBEsol, LAK, HSE06 and r²SCAN with spin–orbit coupling, at 295 K, and any bands' parts of them, come instead from further runs, in which our own code summed the weak-field limit of Chambers's formula over the sheets' triangles, with no orbits. Those sheets were cut at the usual accuracy.", "definitions": "The Hall tensor R is that of E = (R B) × J, and is negative for electrons. Its mean is a third of its trace. The Hall density is 1/|eR|, from that mean, and counts the carriers only for a single round pocket. ρλ is the resistivity times an equal path, and its mean is that of the mean conductivity. The Hall mobility is the size of the mean R over the mean resistivity, so in an anisotropic metal it mixes directions. It's left out where the anisotropy is extreme, or puts it above the mobility for every choice of axes. The ballistic conductance is per area of the named plane. x lies along a, y in the plane of a and b, and z at right angles to both.", "tests": "Our tests, as shares of a Hall tensor's largest component (or of 0.5e-10 m³/C, if that is more), for assumed scattering: in the main method, finer meshes and sheets moved about 4,000 metals' tensors at 0 K by a median 0.3%, about one in 100 by over 10%, and the worst by 56%. Our own sum over the triangles stands in for the orbits where the usual sheets failed, where ρλ differs over tenfold between directions, or where the tensors at 0 and 295 K lie very far apart. In PBEsol, VASP with BoltzTraP2 repeated 131 cells of up to 8 atoms within a median 2.5% for equal paths and 5% for equal times, though a tenth were over about 20% off, and the worst 73%. The finer settings moved the mean transverse magnetoresistance at 100 T nm by a median 0.3% of itself and up to 20%, where it's over 0.001%. HSE06's k-mesh is twice as coarse as the others', and neither it nor the phonons' meshes were tested.", "lab_check": "Our Hall coefficients missed their lab check, which was fixed beforehand for equal paths. In 15 nonmagnetic compounds at room temperature, two of them silicides and none an aluminide, the main method's differed from the measured ones by a median 59%, with one sign wrong, and 5 of 14 elements' signs were wrong too. For equal times the compounds' differed by 57%, with no sign wrong. With the phonons' own scattering they differed by 39%, with no sign wrong, in the 14 that gave a value. Most of the measurements are of films or were read off figures, and three doubtful ones were left out. Other studies of three of our worst misses, which we looked for only afterwards, differ from those used by up to tenfold and lie nearer to ours, so these figures may overstate our errors up to twofold.", "series": ["The Bi–Pd system: Hall coefficients"], "doubts": ["Some of these results are doubtful; see the notes after them."], "with_the_phonons'_scattering": "Its phonons weren't calculated, so its stability is unchecked too.", "Hall_coefficient_at_295_K_for_assumed_scattering_1e-10_m3_C": {"r²SCAN": {"equal_mean_free_paths": {"xx": 0.081, "xz": -0.471, "yy": -0.477, "zx": -0.816, "zz": 0.798, "mean": 0.134}, "equal_relaxation_times": {"xx": 1.02, "xz": -0.342, "yy": -1.71, "zx": -0.445, "zz": 2.78, "mean": 0.697}}, "PBEsol": {"equal_mean_free_paths": {"xx": 0.497, "xz": -0.849, "yy": -1.13, "zx": -1.71, "zz": -0.655, "mean": -0.428}, "equal_relaxation_times": {"xx": 1.33, "xz": -0.578, "yy": -2.1, "zx": -0.905, "zz": 3.02, "mean": 0.75}}, "LAK": {"equal_mean_free_paths": {"xx": -0.38, "xz": -0.405, "yy": -0.352, "zx": -0.641, "zz": 0.944, "mean": 0.071}, "equal_relaxation_times": {"xx": 0.673, "xz": -0.352, "yy": -1.75, "zx": -0.53, "zz": 2.17, "mean": 0.363}}, "HSE06": {"equal_mean_free_paths": {"xx": 0.143, "xz": -0.36, "yy": -0.205, "zx": -0.553, "zz": 1.55, "mean": 0.494}, "equal_relaxation_times": {"xx": 0.654, "xz": -0.313, "yy": -1.7, "zx": -0.409, "zz": 2.42, "mean": 0.456}}, "r²SCAN with spin–orbit coupling": {"equal_mean_free_paths": {"xx": 1.33, "xz": -0.616, "yy": -0.591, "zx": -0.869, "zz": 3.32, "mean": 1.36}, "equal_relaxation_times": {"xx": 2.22, "xz": -0.866, "yy": -3.56, "zx": -1.03, "zz": 5.59, "mean": 1.42}}}, "its_mean_for_equal_paths": {"sign": "The methods disagree on its sign.", "range_across_methods_1e-10_m3_C": 1.79, "as_percent_of_their_mean_size": 360.0, "equal_times_give_the_opposite_sign_in": ["PBEsol"]}, "from_that_mean": {"r²SCAN": {"sign": "as of holes", "Hall_density_1e22_per_cm3": 46.6, "Hall_density_per_atom": 8.42, "Hall_mobility_for_each_nm_of_path_cm2_V_s": 0.0719}, "HSE06": {"sign": "as of holes", "Hall_density_1e22_per_cm3": 12.6, "Hall_density_per_atom": 2.28, "Hall_mobility_for_each_nm_of_path_cm2_V_s": 0.271}, "r²SCAN with spin–orbit coupling": {"sign": "as of holes", "Hall_density_1e22_per_cm3": 4.6, "Hall_density_per_atom": 0.832, "Hall_mobility_for_each_nm_of_path_cm2_V_s": 0.652}}, "by_band_in_r²SCAN_for_equal_paths": {"about": "The bands near the Fermi level, upwards in energy, but for those with next to no part. Two that a screw axis sticks together on a face of the zone count as one.", "bands": [{"percent_of_the_conductivity": 11.9, "part_of_the_mean_Hall_coefficient_1e-10_m3_C": 1.99}, {"percent_of_the_conductivity": 37.6, "part_of_the_mean_Hall_coefficient_1e-10_m3_C": 3.08}, {"percent_of_the_conductivity": 38.7, "part_of_the_mean_Hall_coefficient_1e-10_m3_C": -1.96}, {"percent_of_the_conductivity": 10.3, "part_of_the_mean_Hall_coefficient_1e-10_m3_C": -2.37}, {"percent_of_the_conductivity": 1.5, "part_of_the_mean_Hall_coefficient_1e-10_m3_C": -0.601}]}, "magnetoresistance": {"about": "The rise of the resistivity in a field, in % and to no finer than 0.001, for equal paths. It depends only on the field times the path. A mean is over fields and currents along x, y and z. These values have no lab check.", "transverse_mean": {"r²SCAN": {"100 T nm": 3.9, "1000 T nm": 75.0}, "PBEsol": {"100 T nm": 4.0, "1000 T nm": 76.0}, "LAK": {"100 T nm": 3.8, "1000 T nm": 75.0}, "HSE06": {"100 T nm": 3.8, "1000 T nm": 75.0}, "r²SCAN with spin–orbit coupling": {"100 T nm": 2.6, "1000 T nm": 65.0}}, "longitudinal_mean": {"r²SCAN": {"100 T nm": 2.3, "1000 T nm": 33.0}, "PBEsol": {"100 T nm": 2.3, "1000 T nm": 33.0}, "LAK": {"100 T nm": 2.2, "1000 T nm": 33.0}, "HSE06": {"100 T nm": 2.3, "1000 T nm": 34.0}, "r²SCAN with spin–orbit coupling": {"100 T nm": 1.5, "1000 T nm": 27.0}}, "in_r²SCAN_at_100_T_nm": {"field along x": {"current along x": 2.8, "current along y": 3.5, "current along z": 3.4}, "field along y": {"current along x": 5.2, "current along y": 2.1, "current along z": 3.2}, "field along z": {"current along x": 4.7, "current along y": 3.4, "current along z": 1.9}}}, "Fermi_surface": {"r²SCAN": {"rho_lambda_1e-16_ohm_m2": {"xx": 27.2, "xz": 1.58, "yy": 18.6, "zx": 1.58, "zz": 14.3, "mean": 18.6}, "mean_speed_1e5_m_s": 5.57, "ballistic_conductance_1e15_S_m2": {"(001)": 0.471, "(100)": 0.331, "(010)": 0.398, "(110)": 0.392, "(101)": 0.453, "(011)": 0.443, "(111)": 0.437}}, "PBEsol": {"rho_lambda_1e-16_ohm_m2": {"xx": 27.5, "xz": 1.97, "yy": 19.0, "zx": 1.97, "zz": 14.9, "mean": 19.1}, "mean_speed_1e5_m_s": 5.02, "ballistic_conductance_1e15_S_m2": {"(001)": 0.455, "(100)": 0.323, "(010)": 0.389, "(110)": 0.381, "(101)": 0.435, "(011)": 0.43, "(111)": 0.423}}, "LAK": {"rho_lambda_1e-16_ohm_m2": {"xx": 26.7, "xz": 1.42, "yy": 17.6, "zx": 1.42, "zz": 14.0, "mean": 18.0}, "mean_speed_1e5_m_s": 5.74, "ballistic_conductance_1e15_S_m2": {"(001)": 0.484, "(100)": 0.34, "(010)": 0.418, "(110)": 0.411, "(101)": 0.466, "(011)": 0.459, "(111)": 0.454}}, "HSE06": {"rho_lambda_1e-16_ohm_m2": {"xx": 26.7, "xz": 1.39, "yy": 18.2, "zx": 1.39, "zz": 13.9, "mean": 18.2}, "mean_speed_1e5_m_s": 6.85, "ballistic_conductance_1e15_S_m2": {"(001)": 0.483, "(100)": 0.338, "(010)": 0.406, "(110)": 0.4, "(101)": 0.466, "(011)": 0.454, "(111)": 0.449}}, "r²SCAN with spin–orbit coupling": {"rho_lambda_1e-16_ohm_m2": {"xx": 32.9, "xz": 3.33, "yy": 20.5, "zx": 3.33, "zz": 15.8, "mean": 20.8}, "mean_speed_1e5_m_s": 4.86, "ballistic_conductance_1e15_S_m2": {"(001)": 0.427, "(100)": 0.28, "(010)": 0.361, "(110)": 0.349, "(101)": 0.403, "(011)": 0.403, "(111)": 0.393}}}, "at_0_K": {"Hall_coefficient_1e-10_m3_C": {"r²SCAN": {"equal_mean_free_paths": {"xx": 0.828, "xz": -0.41, "yy": 0.213, "zx": -0.842, "zz": 0.301, "mean": 0.448}, "equal_relaxation_times": {"xx": 1.06, "xz": -0.216, "yy": -1.16, "zx": -0.172, "zz": 2.84, "mean": 0.914}}}, "largest_change_of_a_component_with_finer_meshes_and_sheets_in_r²SCAN": {"equal_mean_free_paths": {"1e-10_m3_C": 0.006, "percent_of_the_largest_component": 0.7}, "equal_relaxation_times": {"1e-10_m3_C": 0.011, "percent_of_the_largest_component": 0.4}}}, "copper_calculated_likewise": {"Hall_coefficient_at_295_K_1e-10_m3_C": {"with_the_phonons'_scattering": {"r²SCAN": -0.399, "PBEsol": -0.389, "RPBE": -0.477}, "equal_mean_free_paths": {"r²SCAN": -0.357, "PBEsol": -0.358, "LAK": -0.35, "HSE06": -0.375}, "equal_relaxation_times": {"r²SCAN": -0.452, "PBEsol": -0.453, "LAK": -0.444, "HSE06": -0.472}}, "transverse_magnetoresistance_at_100_T_nm_percent": {"r²SCAN": 0.027, "PBEsol": 0.027, "LAK": 0.027, "HSE06": 0.028}}, "structure_in_r²SCAN": {"conventional_cell": {"lengths_A": [14.2885, 5.8658, 6.7879], "angles_deg": [90.0, 117.23, 90.0]}, "primitive_vectors_A": [[7.1443, -2.9329, 0.0], [7.1443, 2.9329, 0.0], [-3.1061, 0.0, 6.0355]], "fractional_sites": [["Pd", 0.7511, 0.2489, 0.0], ["Pd", 0.2489, 0.7511, 0.0], ["Pd", 0.1321, 0.1321, 0.8567], ["Pd", 0.8679, 0.8679, 0.1433], ["Pd", 0.404, 0.404, 0.5885], ["Pd", 0.596, 0.596, 0.4115], ["Pd", 0.975, 0.4786, 0.264], ["Pd", 0.5214, 0.025, 0.736], ["Pd", 0.025, 0.5214, 0.736], ["Pd", 0.4786, 0.975, 0.264], ["Bi", 0.1005, 0.1005, 0.404], ["Bi", 0.8995, 0.8995, 0.596], ["Bi", 0.3704, 0.3704, 0.1446], ["Bi", 0.6296, 0.6296, 0.8554]]}, "notes_on_the_results": {"doubts": ["In HSE06 the program warned of a possible lower state, with a gap or unpaired spins, though true metals can get that warning too. None was searched for.", "In r²SCAN its bands' parts of the mean Hall coefficient for equal paths nearly cancel, so unequal scattering could change even its sign.", "In r²SCAN and LAK the Hall tensor's terms change sharply with energy, which our row of energies may not resolve, so at 295 K it may be 10% off or more."]}, "run_times": ["r²SCAN relaxation of the crystal, with a search for lower electronic states, in our DFT code (14 atoms): 459 s on 32 vCPUs (AMD EPYC).", "r²SCAN Fermi sheets at 295 K, with their orbits in a magnetic field, in our DFT code, in which at least one calculation stopped for want of memory: 202 s on 16 vCPUs (AMD EPYC).", "r²SCAN Fermi sheets at 295 K, with their orbits in a magnetic field, in our DFT code (14 atoms): 217 s on 16 vCPUs (Intel Xeon).", "r²SCAN Fermi sheets at 0 K, with their orbits in a magnetic field, in our DFT code, 2 runs (14 atoms): 84 to 730 s each on 16 vCPUs (AMD EPYC, Intel Xeon).", "PBEsol Fermi sheets at 295 K, with their orbits in a magnetic field, in our DFT code, in which at least one calculation stopped for want of memory: 254 s on 16 vCPUs (Intel Xeon).", "PBEsol Fermi sheets at 295 K, with their orbits in a magnetic field, in our DFT code (14 atoms): 105 s on 16 vCPUs (AMD EPYC).", "LAK Fermi sheets at 295 K, with their orbits in a magnetic field, in our DFT code, in which at least one calculation stopped for want of memory: 165 s on 16 vCPUs (AMD EPYC).", "LAK Fermi sheets at 295 K, with their orbits in a magnetic field, in our DFT code (14 atoms): 91 s on 16 vCPUs (AMD EPYC).", "HSE06 Fermi sheets at 295 K, with their orbits in a magnetic field, in our DFT code, in which at least one calculation stopped for want of memory: 406 s on 16 vCPUs (AMD EPYC).", "HSE06 Fermi sheets at 295 K, with their orbits in a magnetic field, in our DFT code (14 atoms): 152 s on 16 vCPUs (AMD EPYC).", "r²SCAN with spin–orbit coupling Fermi sheets at 295 K, with their orbits in a magnetic field, in our DFT code, in which at least one calculation stopped for want of memory: 1,078 s on 16 vCPUs (AMD EPYC).", "r²SCAN with spin–orbit coupling Fermi sheets at 295 K, with their orbits in a magnetic field, in our DFT code (14 atoms): 438 s on 16 vCPUs (Intel Xeon).", "r²SCAN Fermi sheets at 295 K, for the sum over their triangles, in our DFT code (14 atoms): 1,002 s on 16 vCPUs (AMD EPYC).", "PBEsol Fermi sheets at 295 K, for the sum over their triangles, in our DFT code (14 atoms): 2,044 s on 16 vCPUs (Intel Xeon).", "LAK Fermi sheets at 295 K, for the sum over their triangles, in our DFT code (14 atoms): 1,770 s on 16 vCPUs (AMD EPYC 9755).", "HSE06 Fermi sheets at 295 K, for the sum over their triangles, in our DFT code (14 atoms): 3,211 s on 16 vCPUs (Intel Xeon).", "r²SCAN with spin–orbit coupling Fermi sheets at 295 K, for the sum over their triangles, in our DFT code, in which at least one calculation stopped for want of memory (14 atoms): 410 s on 16 vCPUs (AMD EPYC).", "r²SCAN with spin–orbit coupling Fermi sheets at 295 K, for the sum over their triangles, in our DFT code (14 atoms): 2,505 s on 32 vCPUs (Intel Xeon)."]}